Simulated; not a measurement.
{"formula": "MgCr4O8", "space_group": "R-3m", "property": "lattice thermal conductivity", "of": {"temperature_K": 300}, "method": {"name": "harmonic phonons by finite displacements in r²SCAN+U", "program": "Our DFT code for the forces and phonopy 4.13 for the interpolation, with our own scripts for the force constants and sums", "known_error": "In our tests of r²SCAN, 11 of 136 crystals with a measured structure had an imaginary mode, and in 7 crystals whose lowest mode was at 20i to 73i cm⁻¹, VASP's lay within 9 cm⁻¹ of it."}, "notes": ["The electrons are smeared by 0.15 eV, which weakens any anomaly that comes from the Fermi surface.", "r²SCAN can invent an imaginary mode in a magnetic metal: in our test it gave a stable ferromagnet (hcp Co) a large one, in two programs.", "The k-points can move a metal's low modes far: in our tests a denser mesh raised one by half in one metal, and made a large imaginary one real in another.", "The remaining notes are on the crystal's structure and ground state.", "r²SCAN+U can choose the wrong magnetic order, or give one to a crystal that really has none."], "caution": "Some of these results are doubtful; see the notes after them.", "structure": {"cell": {"a": 5.854, "c": 29.025}, "sites": [["Mg", "6c", 0, 0, 0.0635], ["Cr", "6c", 0, 0, 0.25], ["Cr", "9d", 0.5, 0, 0.5], ["Cr", "9e", 0.5, 0, 0], ["O", "6c", 0, 0, 0.1304], ["O", "6c", 0, 0, 0.3637], ["O", "18h", 0.1417, 0.8583, 0.2032], ["O", "18h", 0.1524, 0.8476, 0.7065]], "relaxed_in": "r²SCAN+U (U = 1 eV on Cr)", "starting_structure": "a calculated one from the Open Quantum Materials Database"}, "values": {"conductivity_W_per_m_K": null}, "ground_state": {"method": "r²SCAN+U", "program": "our DFT code", "energy_above_hull_meV_per_atom": 98, "magnetic_order": "ferrimagnetic", "kind_of_order_is_decided_in_this_method": false}, "notes_on_the_results": {"notes": ["No conductivity was calculated, since the Boltzmann equation needs every phonon to be real.", "The imaginary modes weren't calculated again with more k-points, although too few can make one where the bands are steep.", "There are imaginary modes at 4 of the 4 wavevectors that were calculated. The lowest calculated mode is 71i cm⁻¹ at Γ. It has 96% of its kinetic energy on Cr, and moves the atoms mostly perpendicular to c. Cr moves furthest. So the crystal, as calculated, would distort at 0 K, unless zero-point motion prevents it. Heat can make such a structure stable, which harmonic phonons can't show.", "The remaining notes are on the crystal's structure and ground state.", "The magnetic order is undecided, since the lowest states are too close to rank with confidence.", "The crystal comes out as a metal with its U, which suits insulators: a U favours moments, and an order of charges or orbitals that would open a gap can be missed."]}, "run_times": {"this_property": ["Our DFT code, r²SCAN+U single point, 82 runs (spin-polarised): from 20 s (26 atoms, 200 k-points) to 4.4 min (52 atoms, 100 k-points) on 16 vCPUs (AMD EPYC), summing to 3.5 h.", "phonopy, phonon spectrum and thermal properties from given force constants (26 atoms): 3 s on 4 vCPUs (AMD EPYC).", "phonopy, phonon density of states from given force constants (26 atoms): 2 s on 4 vCPUs (AMD EPYC).", "Together these used 55 vCPU-hours."]}}